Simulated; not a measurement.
{"formula": "SrAgTeF", "space_group": "P4/nmm", "property": "surface energy and band edges", "of": {"face": "(1 0 0)", "termination": "SrAgTeF, with SrAgTeF at 2.17 Å beneath it as cut"}, "method": {"name": "r²SCAN on a slab, with HSE06 for the band edges that are marked so", "program": "dft", "known_error": "In our tests on ten faces, ionisation energies were on average 0.4 eV off in HSE06 and 0.8 in r²SCAN, and up to 1.1 and 1.7 too low (MgO), and seven faces' affinities 0.3 and 0.4 eV off on average, and up to 0.9 and 1.2; the surface energy is untested."}, "notes": ["The band edges are the crystal's own, and leave out the face's states in the gap.", "The cut breaks 9.5 Sr–Te (3.47 Å), 4.8 Ag–Te (2.90 Å) and 4.8 Sr–F (2.53 Å) bonds per nm², besides 4.8 Ag–Ag (3.06 Å) contacts, for the two new faces together.", "The slab is bare and stoichiometric. A learned potential (PET-OMat) chose its cut and starting positions, from which r²SCAN relaxed it, with its middle held. A reconstruction may have been missed.", "The remaining notes are on the crystal's structure and ground state.", "r²SCAN puts Cu's and Ag's filled d levels too high, so such a compound's gap is typically 0.6 to 1.1 eV too narrow, and can close.", "With spin–orbit coupling a gap in r²SCAN is usually too narrow, so it needn't be nearer the real one than the gap without."], "values": {"surface_energy_J_per_m2": 0.58, "ionisation_energy_eV": 4.07, "electron_affinity_eV": 2.21, "ionisation_energy_hse06_eV": 4.33, "electron_affinity_hse06_eV": 2.12, "gap_at_face_eV": 1.19, "filled_surface_states_above_valence_top_eV": 0.67, "tensile_surface_stress_averaged_over_directions_N_per_m": -0.5, "outer_atoms_move_out_from_slab_middle_A": {"Ag": -0.36, "Sr": -0.26, "Te": 0.2, "F": -0.22}}, "structure": {"origin_choice": 2, "cell": {"a": 4.333, "c": 9.697}, "sites": [["Ag", "2a", 0.75, 0.25, 0], ["Sr", "2c", 0.25, 0.25, 0.3657], ["Te", "2c", 0.25, 0.25, 0.8013], ["F", "2b", 0.75, 0.25, 0.5]], "relaxed_in": "r²SCAN", "starting_structure": "a calculated one from the Materials Project", "slab": {"atoms": 40, "thickness_A": 21.7, "surface_cell": {"a": 4.33, "b": 9.7, "gamma": 90.0}}}, "ground_state": {"method": "r²SCAN", "program": "dft", "energy_above_hull_meV_per_atom": 0, "magnetic_order": "none"}, "notes_on_the_results": {"notes": ["The values leave out spin–orbit coupling, which takes the crystal's gap from 1.86 to 1.65 eV, and can move both band edges."]}, "run_times": {"this_property": ["The learned potential PET-OMat, first guess at the structure, which DFT may not use (8 atoms): 10 s on 4 vCPUs (AMD EPYC).", "The learned potential PET-OMat, screening and relaxations of candidate slabs, 3 runs (at most 128 atoms): from 30 s (1 face) to 5.3 min (12 faces) on 16 vCPUs (AMD EPYC), summing to 6.6 min.", "r²SCAN relaxation in a fixed cell, 8 runs (8 k-points, cell with vacuum): from 17 s (24 atoms, 6 steps) to 47 s (48 atoms, 6 steps) on 16 vCPUs (AMD EPYC), summing to 3.7 min.", "r²SCAN single point, 5 runs (cell with vacuum): from 20 s (40 atoms, 15 k-points) to 28 s (48 atoms, 10 k-points) on 16 vCPUs (AMD EPYC), summing to 2.0 min.", "r²SCAN single point, 10 runs: from 8 s (8 atoms, 80 k-points) to 46 s (24 atoms, 10 k-points, cell with vacuum) on 4 vCPUs (AMD EPYC), summing to 4.2 min.", "r²SCAN single point with band energies, 4 runs (bands at 21 k-points, cell with vacuum): from 50 s (40 atoms, 10 k-points) to 64 s (48 atoms, 10 k-points) on 16 vCPUs (AMD EPYC), summing to 3.7 min.", "r²SCAN single point with band energies, 2 runs (8 atoms, bands at 1 k-point): 9 s (75 k-points) and 10 s (64 k-points) on 4 vCPUs (AMD EPYC).", "HSE06 single point, 5 runs: from 15 s (8 atoms, 64 k-points) to 56 s (24 atoms, 6 k-points, cell with vacuum) on 16 vCPUs (AMD EPYC), summing to 3.4 min.", "Together these used 5.5 vCPU-hours.", "These runs were for 4 cuts of its faces together."]}}